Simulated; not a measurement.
{"film": "amorphous Ga–Zn oxide (Ga:Zn = 5:1)", "defect": "one H in an oxygen vacancy", "method": "Plane-wave PAW DFT in VASP 6.6.1, with the potentials In_d, Ga_d_GW, Zn, O and H, at 450 eV, in a periodic amorphous cell of about 72 metal atoms, made self-consistent at the one k-point (¼, ¼, ¼). Each run begins with a rough one in PBEsol, which in a charged cell gives a BRMIX warning, as it starts from neutral atoms. Every run is a single point at a structure that r²SCAN relaxed in our DFT code, in a cell that a learned potential had quenched. A defect's structure is a minimum from a search about one site. It needn't be the lowest there, nor its charge the stable one. The cell has one defect for about 100 O, and a uniform background cancels any charge. Its O are matched to the perfect film's by the least movement, which also names any vacant site, and a distance from the defect is from the nearest of that site and its H. r²SCAN and LAK are meta-GGAs, and HSE06 is a screened hybrid. A quadrupole coupling, as NMR sees it, is C_Q = eQV_zz/h, where V_zz is the largest principal value in size of the electric field gradient at the nucleus, with the atoms at rest and no spin. η is that tensor's asymmetry, from 0 to 1, and near 1 the sign of C_Q means little. Q is 2.85783 for ²H, −25.58 for ¹⁷O, 772 for ¹¹⁵In, 107 for ⁷¹Ga and 122 for ⁶⁷Zn, in mb (Pyykkö, Mol. Phys. 116, 1328, 2018), the last good to 8%. The cores are frozen, so their polarisation is left out. The atoms described are any H, any hydroxyl's O, the nearest metal to any H on metal and, where electrons are trapped, the nearby metal or pair of metals whose spheres gain most s electrons in r²SCAN. Beside an H, those must also match the metals that hold the electrons in our DFT code. If that leaves no O or no metal, the most changed one is added, which is that within 4 Å whose 1s level the defect moves most, up or down. In, Ga and Zn count as bonded to O within 2.65, 2.35 and 2.5 Å, and to H within 2.45, 2.2 and 2.25, and H to O within 1.3.", "film's_making": "The film is modelled by 8 cubic, periodic and stoichiometric cells of 174 atoms, with no surface and no hydrogen of their own. A learned potential cooled each from a melt, at 10 K/ps from 1,900 to 700 K, at no pressure. r²SCAN relaxed the cells to zero pressure, though a cube keeps a shear stress of about 1 GPa, and aged them: it put a vacancy (neutral, and +2) or a proton at each O, or a hydride beside each metal atom, relaxed, undid that and relaxed again, and kept any form that was over 0.04 eV lower with no O–O or metal–metal bond. A wider search can still find lower ones. A sputtered or ALD film isn't made so, and its structure may differ.", "known_errors": "Against PySCF's r²SCAN with all electrons in 11 small molecules, the gradients at In, Ga and Zn were on average 10 to 12% too small with the usual potentials, and 2 to 4% with semicore ones, which free the next s and p shells. With either they were about 4% too small at O, and 3% too large at H. In four cells of amorphous InGaZnO₄, semicore potentials raised In's by 10%, Ga's by 9% and Zn's by 4%. No value here is corrected for that. In five defects' cells with the usual potentials, a cutoff of 600 eV or four k-points moved an element's in r²SCAN by under 1% on average. No larger cell was tried, and no second code has repeated a film.", "lab_check": "Against seven measured couplings of Zn, Ga and O in crystalline oxides and hydroxides, r²SCAN's median miss was 20%, which misses our bar of 15%, LAK's 20% and HSE06's 18%. r²SCAN's were 20 to 26% too small at three Ga, 43% at the one Zn, and up to 17% too large at three O. With semicore potentials, which we tried afterwards, its median miss was 18%. We found none at In or H, or in a film.", "series": "Quadrupole couplings: single H atoms in oxygen vacancies in amorphous Ga–Zn oxide (Ga:Zn = 5:1)", "cell": {"name": "cell 3, site 145", "atoms_with_no_defect": "Ga60 Zn12 O102", "side_Å": 12.83, "film's_density_g/cm³": 5.2}, "charge": "−1", "hydrogen_is": "H on metal", "metals_about_the_vacant_site_in_the_perfect_film": "Ga3", "atoms_within_4_Å_of_the_defect_or_described_below,_by_their_numbers_in_this_cell,_xyz_in_Å": "the vacant site: 2.42 1.20 0.98; H 173: 0.00 0.00 0.00; Ga 3: 1.59 1.62 2.10; Ga 59: 1.59 0.36 -0.13; Ga 10: 4.16 2.09 0.32; Zn 63: -1.55 0.97 1.21; O 109: 4.11 2.70 2.11; O 82: -1.60 -0.95 1.74; O 114: 4.36 0.56 -0.60; O 152: 2.13 -1.52 -0.42; O 94: 1.64 1.12 -1.83; O 163: -1.70 2.09 -0.32; O 121: 1.32 3.49 1.96; O 76: 2.56 1.05 3.70; Zn 62: -1.76 0.89 -1.90; O 95: 3.11 3.40 -0.56; O 119: -0.53 -2.74 -0.14; Ga 15: 1.06 -2.50 0.75; O 164: -0.14 1.06 2.65; Ga 6: -2.26 -1.89 0.05; O 87: -2.89 -0.39 -0.87; O 166: -0.73 -0.54 -2.91; Ga 41: 4.37 1.38 3.41; O 142: 1.25 -1.69 2.40; O 72: 5.10 0.15 2.38; Ga 26: -0.10 -0.75 3.19; Ga 35: 0.91 0.22 -3.28; Ga 36: 1.90 4.59 0.43; Zn 71: 1.26 3.04 -2.05; Ga 12: 5.19 -1.04 -0.48; O 138: 5.91 2.83 0.12; O 135: 0.33 4.13 -0.65", "about_this_form": ["Its H is bonded as at charge +1, and metals nearby trap the two further electrons. Except in Ga-rich films with no In, such forms nearly always lie over their site's form at +1 in HSE06, even with the Fermi level at the conduction edge."], "nuclei": [{"nucleus": "²H of atom 173", "is": "an H on metal", "neighbours_(and_how_many_O_each_metal_has)": "Ga at 1.63 Å (2 O), Zn at 2.20 Å (4 O); nearest O at 2.55 and 2.65 Å", "C_Q_MHz": {"r²SCAN": 0.06, "LAK": 0.063, "HSE06": 0.062}, "η": {"r²SCAN": 0.06, "LAK": 0.06, "HSE06": 0.06}}, {"nucleus": "¹⁷O of atom 114", "is": "the most changed O within 4 Å", "neighbours_(and_how_many_O_each_metal_has)": "Ga at 1.80 Å (4 O), Ga at 1.80 Å (4 O)", "from_the_defect_Å": 2.58, "in_the_perfect_film": "Ga at 1.86 Å (4 O), Ga at 1.90 Å (4 O), Ga at 1.97 Å (5 O)", "moved_from_there_Å": 0.13, "in_the_perfect_film_in_r²SCAN": {"C_Q_MHz": 5.22, "η": 0.58}, "C_Q_MHz": {"r²SCAN": -6.75, "LAK": -6.38, "HSE06": -7.0}, "η": {"r²SCAN": 0.09, "LAK": 0.1, "HSE06": 0.1}}, {"nucleus": "⁷¹Ga of atom 59", "is": "a metal with a share of the trapped electrons", "neighbours": "O at 1.86 and 1.98 Å; H at 1.63 Å; nearest metal Ga at 2.56 Å", "from_the_defect_Å": 1.62, "in_the_perfect_film": "O at 1.80, 1.82, 1.85 and 1.90 Å; nearest metal Ga at 2.72 Å", "moved_from_there_Å": 0.94, "s_electrons_gained_in_r²SCAN": 0.1, "in_the_perfect_film_in_r²SCAN": {"C_Q_MHz": 17.7, "η": 0.61}, "C_Q_MHz": {"r²SCAN": 21.3, "LAK": 21.9, "HSE06": 21.7}, "η": {"r²SCAN": 0.41, "LAK": 0.48, "HSE06": 0.43}}, {"nucleus": "⁷¹Ga of atom 3", "is": "a metal with a share of the trapped electrons", "neighbours": "O at 1.90, 1.90 and 1.95 Å; nearest metal Ga at 2.56 Å", "from_the_defect_Å": 1.46, "in_the_perfect_film": "O at 1.83, 1.84, 1.84 and 1.88 Å; nearest metal Ga at 3.05 Å", "moved_from_there_Å": 0.39, "s_electrons_gained_in_r²SCAN": 0.09, "in_the_perfect_film_in_r²SCAN": {"C_Q_MHz": 11.7, "η": 0.44}, "C_Q_MHz": {"r²SCAN": -14.5, "LAK": -15.9, "HSE06": -15.1}, "η": {"r²SCAN": 0.75, "LAK": 0.69, "HSE06": 0.73}}], "other_atoms_within_4_Å": {"columns": "the atom (and its neighbours), its distance from the defect in Å, C_Q in MHz in the perfect film in r²SCAN, the same here in r²SCAN, LAK and HSE06, and η here in r²SCAN", "rows": ["Ga 10 (4 O, was 5 O) 2.06 13.8 -23.8 -24.1 -24.9 0.43", "Zn 63 (4 O and 1 H, was 5 O) 2.20 -19.7 -27.3 -27.7 -28.6 0.27", "O 109 (Ga3) 2.53 4.15 5.06 4.85 5.17 0.63", "O 82 (Ga3Zn) 2.55 1.90 2.25 2.11 2.35 0.51", "O 152 (Ga3) 2.65 6.49 6.35 5.99 6.52 0.30", "O 94 (Ga2Zn) 2.70 4.97 5.50 5.16 5.67 0.66", "O 163 (GaZn2) 2.72 5.75 5.45 5.06 5.61 0.35", "O 121 (Ga3) 2.73 5.68 5.75 5.43 5.94 0.27", "O 76 (Ga3) 2.73 5.49 5.28 4.87 5.53 0.75", "Zn 62 (4 O) 2.74 19.6 21.2 21.7 21.3 0.29", "O 95 (Ga3Zn, was Ga3) 2.77 4.54 4.56 4.33 4.74 0.37", "O 119 (Ga3) 2.80 6.00 6.04 5.66 6.23 0.10", "Ga 15 (4 O) 2.82 24.7 25.1 25.0 25.9 0.18", "O 164 (Ga2Zn2) 2.85 -3.32 2.93 2.82 3.01 0.85", "Ga 6 (5 O) 2.95 6.2 -7.3 -7.3 -7.5 0.94", "O 87 (Ga2Zn) 3.04 5.73 5.54 5.21 5.72 0.57", "O 166 (Ga2Zn) 3.04 5.71 5.88 5.52 6.07 0.56", "Ga 41 (4 O) 3.12 -25.0 -23.8 -23.8 -24.9 0.61", "O 142 (Ga2Zn) 3.19 4.68 4.71 4.42 4.85 0.76", "O 72 (Ga2) 3.20 5.39 5.12 4.81 5.29 0.60", "Ga 26 (5 O) 3.28 23.7 21.5 21.6 22.1 0.15", "Ga 35 (4 O) 3.41 20.3 19.6 19.7 20.1 0.94", "Ga 36 (5 O) 3.47 18.0 21.4 21.6 22.0 0.14", "Zn 71 (5 O, was 4 O) 3.73 -13.5 12.1 12.2 12.3 0.68", "Ga 12 (4 O) 3.84 -10.7 -17.4 -17.5 -18.2 0.22", "O 138 (Ga3) 3.94 5.67 5.78 5.38 6.00 0.49", "O 135 (Ga2Zn2) 3.95 -3.43 -3.48 -3.31 -3.59 0.87"]}, "run_times": ["r²SCAN ground state, with core levels and field gradients, in VASP, 2 runs (174 atoms): 633 to 1,166 s each on 16 vCPUs (AMD EPYC, Intel Xeon).", "LAK ground state, with core levels and field gradients, in VASP (174 atoms): 677 s on 16 vCPUs (AMD EPYC).", "HSE06 ground state, with core levels and field gradients, in VASP (174 atoms): 2,476 s on 16 vCPUs (AMD EPYC)."]}